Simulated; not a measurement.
{"formula": "YMgNi4", "space_group": "F-43m", "property": "relaxed structure and formation energy", "method": {"name": "r²SCAN", "program": "dft", "known_error": "On magnetic metals in our tests, it missed measured formation enthalpies by 0.08 eV per atom and volumes by 2% on average."}, "notes": ["A learned potential took the relaxation's first steps, and DFT finished it. No distortion of lower symmetry was looked for, except any that an order of spins or orbitals brings, so the crystal may be unstable against one.", "The hull is built from a list of measured and predicted phases of these elements, in the same method. Most of those were relaxed by a learned potential and then loosely by DFT, which in a few left the potential's cell as it was.", "In our tests the cohesive energies of 22 transition metals missed by 0.4 eV per atom on average, and a compound carries its elements' errors in proportion.", "The states at the Fermi level are averaged over about 0.1 eV.", "Our list of phases has no other structure of this formula, so none was compared."], "caution": "Some of these results are doubtful; see the notes after them.", "structure": {"cell": {"a": 6.943}, "sites": [["Y", "4a", 0, 0, 0], ["Mg", "4c", 0.25, 0.25, 0.25], ["Ni", "16e", 0.6236, 0.6236, 0.6236]], "relaxed_in": "r²SCAN", "before_relaxation": {"source": "a calculated one from the Materials Project", "space_group": "F-43m", "cell": {"a": 6.942}, "sites": [["Y", "4a", 0, 0, 0], ["Mg", "4c", 0.25, 0.25, 0.25], ["Ni", "16e", 0.6235, 0.6235, 0.6235]]}}, "values": {"formation_energy_eV_per_atom": -0.337, "energy_above_hull_meV_per_atom": 0, "cohesive_energy_eV_per_atom": 4.41, "band_gap_eV": 0.0, "states_at_fermi_level_per_eV_per_atom": 0.6, "unenhanced_sommerfeld_coefficient_mJ_per_K2_per_mol_of_atoms": 1.42, "density_g_per_cm3": 6.9, "volume_Å3_per_atom": 13.95, "magnetic_order": "ferromagnetic", "kind_of_order_is_decided_in_this_method": false, "net_moment_μB_per_formula_unit": 0.47, "dimensions_of_bonding": 3, "is_polar": false, "nearest_neighbours_Å": {"Ni–Ni": 2.43, "Mg–Ni": 2.88, "Y–Ni": 2.88}, "neighbours": {"Y": "12 Ni at 2.88 Å and 4 Mg at 3.01 Å", "Mg": "12 Ni at 2.88 Å and 4 Y at 3.01 Å", "Ni": "6 Ni (3 at 2.43 and 3 at 2.48 Å), 3 Mg at 2.88 Å and 3 Y at 2.88 Å [icosahedron]"}, "lowest_mixture_of_other_formulas": [{"formula": "Y2MgNi9", "space_group": "R3m", "share_of_atoms": 0.571, "formation_energy_eV_per_atom": -0.311, "structure_is_by_analogy": true}, {"formula": "Y3MgNi8", "space_group": "R3m", "share_of_atoms": 0.286, "formation_energy_eV_per_atom": -0.351, "structure_is_from": "Alexandria"}, {"formula": "Mg2Ni", "space_group": "P6_222", "share_of_atoms": 0.143, "formation_energy_eV_per_atom": -0.123, "structure_is_from": "the Materials Project"}], "energy_above_that_mixture_meV_per_atom": -41}, "notes_on_the_results": {"notes": ["The formation energy is relative to hcp Y (ferromagnetic in r²SCAN, unlike the real metal; the moments lower it by about 40 meV per atom), hcp Mg and ferromagnetic fcc Ni.", "The relaxed crystal is itself among the listed phases, one from the Materials Project, and the Materials Project or the COD lists a sample in its space group.", "The magnetic order is undecided, since the lowest states are too close to rank with confidence. DFT often gives a metal weak moments that the real one lacks, so this one's may not be real."]}, "run_times": {"relaxation_and_ground_state": ["r²SCAN single point, 10 runs: from 3 s (6 atoms, 8×8×8 k-mesh, light settings) to 97 s (12 atoms, 256 k-points, spin-polarised, light settings) on 4 vCPUs, summing to 5.9 min.", "r²SCAN single point (12 atoms, 256 k-points, spin-polarised, light settings): 33 s on 16 vCPUs (Intel Xeon).", "r²SCAN relaxation (6 atoms, 432 k-points, spin-polarised, 4 steps): 47 s on 4 vCPUs (AMD EPYC).", "r²SCAN single point with band energies (6 atoms, 1,024 k-points, bands at 108 k-points, spin-polarised): 42 s on 4 vCPUs (AMD EPYC).", "Together these used 38 vCPU-minutes."]}}